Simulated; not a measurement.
{"formula": "Zr2TaFe", "space_group": "P4mm", "property": "optical response and colour of a metal", "method": {"name": "r²SCAN", "program": "dft", "known_error": "In our tests on 21 metals, its reflectance near 633 nm missed the measured one by 4 percentage points in the median, but by 19 to 28 in copper, TiN and AuAl₂, and in an earlier test by 38 in VN."}, "notes": ["The spectrum is that of independent particles, without local fields or spin–orbit coupling. The free electrons' damping isn't calculated, but taken as 0.1 eV. The transitions between bands are smeared by 0.1 eV, and their lifetimes, which would smooth peaks and dips, are left out.", "A reflectance is a flat surface's at normal incidence, and the colour is that of its mirror reflection in daylight. They and ε are means over polarisations. The film is free-standing and has that mean ε, and the sunlight is AM1.5G. The sphere is far smaller than the wavelength, and a value for a range is a mean over photon energy.", "These are the figures of the magnetic order that is given, and can change much with that order. The plasma energy and colour can be far off if the moments are false.", "The lowest plasmon is taken as the first energy at which ε₁ rises through zero with an ε₂ under 2, or under 5 if that zero is sharp. The strongest peak of energy loss can lie far higher. Over 8 eV ε₁ often grazes zero, so the plasmon can be many eV wide, and another zero could have counted. Its energy hasn't been tested against measurement.", "The remaining notes are on the crystal's structure and ground state.", "r²SCAN puts the magnetic metals Cr, Fe and Co too low in energy beside many of their compounds, so one that has been made can seem unstable, most of all where that element is among its competing phases.", "r²SCAN can give a metal moments that are too large, or that the real one lacks, and can choose the wrong order."], "caution": "The crystal's structure or ground state is in some doubt; see the notes after the results.", "structure": {"cell": {"a": 3.141, "c": 7.55}, "sites": [["Zr", "1a", 0, 0, 0], ["Zr", "1b", 0.5, 0.5, 0.311], ["Ta", "1a", 0, 0, 0.5853], ["Fe", "1b", 0.5, 0.5, 0.766]], "relaxed_in": "r²SCAN", "starting_structure": "a calculated one from the Alexandria database"}, "values": {"unscreened_plasma_energy_of_free_electrons_eV": 3.68, "least_unscreened_plasma_energy_over_polarisations_eV": 3.1, "polarisation_of_plasmon_and_onset": "across c", "lowest_plasmon_eV": 17.97, "interband_onset_eV": null, "reflectance_percent": {"450 nm": 55, "550 nm": 59, "633 nm": 62, "650 nm": 62}, "permittivity_at_633_nm": {"ε1": -4.9, "ε2": 25}, "interband_ε2": {"0.5 eV": 93, "0.75 eV": 67, "1 eV": 56, "1.25 eV": 46, "1.5 eV": 37, "2 eV": 25, "3 eV": 17, "5 eV": 10}, "plasmonic_quality_−ε1/ε2_at_633_nm": 0.19, "colour_CIELAB": {"L*": 81, "a*": 1, "b*": 4, "C*": 4}, "sunlight_absorbed_by_an_opaque_piece_percent": 36, "daylight_through_a_10_nm_film_percent": 19, "width_of_hyperbolic_range_eV": 0.0, "absorption_of_a_small_sphere_in_water_um2_per_um3": {"400 to 700 nm": 13, "700 to 1350 nm": 3.5}, "mean_interband_ε2_from_800_to_2500_nm": 57}, "ground_state": {"method": "r²SCAN", "program": "dft", "energy_above_hull_meV_per_atom": 111, "magnetic_order": "ferromagnetic", "kind_of_order_is_decided_in_this_method": false}, "notes_on_the_results": {"notes": ["The free electrons' plasma energy is 3.68 eV (3.9 across c and 3.1 along c). The plasmon is given for light polarised across c, where the crystal conducts best. That polarisation's ε₁ first rises through zero at 0.88 eV, but with an ε₂ of 49 that is too damped to count as a plasmon. The lowest zero that is sharp, or has little loss, is the plasmon at 17.97 eV.", "For light polarised across c, the ε₂ of the transitions between bands is already over 1 at 0.3 eV, the lowest energy that is looked at, so no onset is given. A clear window, in which it stays under 1 just above the plasmon, is looked for only where the plasmon lies under 5 eV.", "At 633 nm, depending on the polarisation, it reflects 61% across c and 63% along c, a contrast of 2 points.", "The absorption of a small sphere of it in water has no strong, clear peak between 0.5 and 5 eV, but rises to 53 μm² per μm³ by 5 eV. The sphere's plasmon needs ε₁ near −3.5 and a small ε₂.", "From 0.3 eV, the lowest energy that is looked at, to 0.80 eV, ε₁ is negative for one polarisation and positive for another, and that is the widest of several such stretches. But to count as hyperbolic it has to be larger in size than ε₂ in both, and no such range is 0.05 eV wide. Within that stretch it comes nearest at 0.55 eV, where ε is −35 + 84i across c and 25 + 108i along c.", "The remaining notes are on the crystal's structure and ground state.", "The magnetic order is undecided, since the lowest states are too close to rank with confidence."]}, "run_times": {"this_property": ["r²SCAN single point with independent-particle optics (4 atoms, 2,700 k-points, 1,350-point k-mesh for the optics, 71 bands, k·p interpolation between the k-points, spin-polarised): 2.0 min on 4 vCPUs (AMD EPYC)."]}}